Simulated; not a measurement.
{"formula": "Cs3TlCe2Se6", "space_group": "C2/m", "property": "refractive index and optical absorption", "method": {"name": "r²SCAN+rVV10 by independent particles, moved to HSE06's gap, without excitons, local fields, phonons or spin–orbit coupling", "program": "dft", "known_error": "In our tests on 54 crystals with direct gaps over 1.2 eV, it missed the refractive index measured below the gap by 3% on average, while Abbe numbers were about a quarter too high, and absorption near the edge was often only half the measured."}, "notes": ["The onsets share the error of HSE06's gap. In our three tests on gaps that end in an empty f level, HSE06 without spin–orbit coupling lay 0 to 1.1 eV above the measured optical gap.", "Coordinates of k are in the reciprocal axes of the conventional cell.", "The remaining notes are on the crystal's structure and ground state.", "r²SCAN leaves the 4f electron of trivalent Ce at the Fermi level, which can make an insulator a metal. A partly filled 4f shell has several states in r²SCAN, and a calculation can end in one that is up to 0.1 eV per atom above the lowest.", "Without spin–orbit coupling, a narrow gap in r²SCAN+rVV10 of a compound of Sb, Te, Hg or Tl can be too wide as well as too narrow."], "caution": "Some of these results are doubtful; see the notes after them.", "structure": {"cell": {"a": 7.678, "b": 13.214, "c": 8.556, "beta": 106.97}, "sites": [["Cs", "2a", 0, 0, 0], ["Cs", "4g", 0, 0.3498, 0], ["Tl", "2d", 0, 0.5, 0.5], ["Ce", "4h", 0, 0.1682, 0.5], ["Se", "4i", 0.1927, 0, 0.684], ["Se", "8j", 0.2491, 0.1858, 0.3059]], "relaxed_in": "r²SCAN+rVV10", "starting_structure": "a calculated one from the Alexandria database"}, "values": {"refractive_index_at_long_wavelengths": 2.54, "electronic_permittivity": 6.48, "refractive_index_at_589_nm": 3.03, "refractive_index_at_589_nm_by_polarisation": {"nearly perpendicular to the ab plane": 2.83, "at 10° from a": 3.11, "along b": 3.18}, "birefringence_at_long_wavelengths": 0.29, "birefringence_at_589_nm": 0.348, "abbe_number": null, "onset_of_direct_absorption_at_1_per_μm_eV": 1.39, "onset_above_band_gap_eV": 0.17, "onset_of_direct_absorption_at_10_per_μm_eV": 1.86, "direct_absorption_at_589_nm_per_μm": 15, "efficiency_of_an_ideal_solar_cell_0.5_μm_thick_by_direct_absorption_percent": 27.2}, "ground_state": {"method": "r²SCAN+rVV10", "program": "dft", "energy_above_hull_meV_per_atom": 30, "magnetic_order": "none"}, "notes_on_the_results": {"notes": ["Every transition is moved up by 0.62 eV, which makes the least direct gap 1.22 eV, as in HSE06. That is also its band gap.", "The transition across r²SCAN+rVV10's least direct gap, at the zone-boundary point k = (0, 0, 0.5), is forbidden or nearly so: its Kane energy 2|p|²/m is under 0.01 eV. No transition at that point up to 3.0 eV higher has a mean Kane energy of 1 eV.", "Some polarisation reaches 1 per μm at 1.38 eV, and at 1.64 eV all of them do, a spread of 0.27 eV. The first polarisation lies along b and the last nearly perpendicular to the ab plane, 90° apart.", "Up to 8 eV, the mean ε₂, smoothed by 0.1 eV, has peaks of 4.9 at 2.2 eV, 4.4 at 4.0 eV, 6.8 at 5.7 eV and 6.3 at 7.5 eV.", "Light of 589 nm lies above the direct gap, so the index there is the real part of a complex one, which we haven't tested and which can change fast with the wavelength. The mean index doesn't rise from 656 nm to 486, where it is 3.39 and 2.53, so it has no Abbe number.", "Sunlight (AM1.5G) offers 39.0 mA/cm² above the band gap of 1.22 eV, of which a film 500 nm thick on a mirror, with no reflection at its front, absorbs 32.1. With only the radiative loss of a perfect absorber with that gap, a film's efficiency would be 27.2%. That is as uncertain as the absorption near the edge.", "The shift exceeds the gap that it corrects, so the strength of the absorption near the edge is uncertain. If p, d or f levels of Tl form a band edge, spin–orbit coupling mixes them, which can brighten a weak or forbidden transition, though not one that parity forbids, and can shrink the spread between polarisations. r²SCAN+rVV10 misplaces the f levels of Ce, so the transitions from or to them are unreliable.", "Spin–orbit coupling, which is left out, narrows the least direct gap by 0.14 eV, and may move the onsets by as much.", "The remaining notes are on the crystal's structure and ground state.", "Its Ce comes out tetravalent, with no moment, which is doubtful in a compound without N, O, F or Cl: in our tests Ce was trivalent in all 30 such compounds that had a gap and a measured structure, though most of their formulas ask for that. So the real crystal, if it exists, may have moments on Ce, and then a narrower gap or none, whatever the method's usual error."]}, "run_times": {"this_property": ["HSE06 single point with band energies (12 atoms, 36 k-points, bands at 3 k-points): 2.3 min on 32 vCPUs (Intel Xeon).", "r²SCAN+rVV10 single point with independent-particle optics (12 atoms, 100 k-points, 175 bands, k·p interpolation between the k-points): 41 s on 16 vCPUs (Intel Xeon).", "r²SCAN+rVV10 single point with independent-particle optics (12 atoms, 100 k-points, 1 k-point for the optics, 45 empty bands): 57 s on 16 vCPUs (Intel Xeon).", "Together these used 1.7 vCPU-hours."]}}